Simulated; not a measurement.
{"formula": "NaNiNpS3", "space_group": "Cmcm", "property": "band gap", "method": {"name": "HSE06, without phonons or spin–orbit coupling", "program": "dft", "known_error": "We have no test on such magnets, and in our tests on four magnetic dioxides of actinides HSE06 missed the measured gap by 0.3 eV on average."}, "notes": ["The least direct gap is taken within one spin.", "HSE06's band edges were sought on its k-mesh, at points where the ground state's bands lie at or near their edges, and where its own levels pointed to a narrower gap. So a place that symmetry doesn't fix is usually taken from those bands, and is only rough.", "HSE06 can open a false gap in a magnetic chalcogenide, pnictide or intermetallic compound of V, Cr, Fe, Co or Ni that is really a metal, or make a real gap far too wide: in one of our tests three times the measured one.", "HSE06 with spin–orbit coupling isn't set up here for magnets.", "Spin–orbit coupling, which is left out, splits a partly filled f shell, and may change this gap markedly.", "Coordinates of k are in the reciprocal axes of the conventional cell.", "The remaining notes are on the crystal's structure and ground state.", "A partly filled 5f shell has several states in r²SCAN, and a calculation can end in one that is up to 0.1 eV per atom above the lowest, with another gap and another ranking of the magnetic orders.", "The ground state's moments on neptunium are the spins alone, without the orbital moments that spin–orbit coupling brings. The real moments on neptunium, and their order, may be quite different, or they may vanish.", "r²SCAN puts the filled 5f levels of neptunium too high and the empty ones too low, which can close a gap, and then makes its magnetic order unreliable.", "Without a U, r²SCAN can turn an insulating sulfide or selenide with moments into a metal, as r²SCAN did GaV₄S₈ in our tests, though most such metals had no gap in HSE06 either.", "r²SCAN can give a metal moments that are too large, or that the real one lacks, and can choose the wrong order."], "caution": "The crystal's structure or ground state is in some doubt; see the notes after the results.", "structure": {"cell": {"a": 3.922, "b": 12.638, "c": 10.322}, "sites": [["Na", "4c", 0, 0.2477, 0.25], ["Ni", "4c", 0, 0.52, 0.25], ["Np", "4a", 0, 0, 0], ["S", "4c", 0, 0.9277, 0.25], ["S", "8f", 0, 0.3668, 0.5795]], "relaxed_in": "r²SCAN", "starting_structure": "a calculated one from the Open Quantum Materials Database"}, "values": {"band_gap_eV": 1.39, "gap_type": "indirect", "valence_top_at": "Γ", "conduction_bottom_at": "zone-boundary point k = (0, 1, 0)", "least_direct_gap_eV": 1.48, "least_direct_gap_at": "near k = (0, 0.5, 0)", "band_gap_with_spin_orbit_eV": null}, "ground_state": {"method": "r²SCAN", "program": "dft", "energy_above_hull_meV_per_atom": 51, "band_gap_eV": 0.0, "band_gap_with_spin_orbit_eV": 0.0, "magnetic_order": "ferrimagnetic", "kind_of_order_is_decided_in_this_method": false}, "notes_on_the_results": {"notes": ["Both edges belong to the majority spin.", "The structure was relaxed as a metal's, since r²SCAN leaves it no gap.", "The remaining notes are on the crystal's structure and ground state.", "The magnetic order is undecided, since the lowest states are too close to rank with confidence."]}, "run_times": {"this_property": ["HSE06 single point with band energies (12 atoms, 96 k-points, bands at 7 k-points, spin-polarised): 31 min on 16 vCPUs (Intel Xeon).", "HSE06 single point with band energies (12 atoms, 96 k-points, bands at 7 k-points, spin-polarised): 14 min on 32 vCPUs (Intel Xeon).", "PBEsol+U single point, 2 runs (12 atoms, 12 k-points, spin-polarised): 21 to 40 s each on 4 vCPUs (Intel Xeon).", "PBEsol+U search for the lowest filling of the orbitals (12 atoms, 12 k-points, spin-polarised, light settings): 2.1 min on 4 vCPUs (Intel Xeon).", "Together these used 16 vCPU-hours."]}}